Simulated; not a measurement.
{"formula": "PbSeO3", "space_group": "P2_1/c", "property": "Bader charges", "method": {"name": "r²SCAN, with Bader's analysis of the density", "program": "our DFT code", "known_error": "In our tests on over 100 crystals, our DFT code's and VASP's mean charges of an element differed by 0.01 e in the median, and by about 0.3 e at most, in perchlorates, where our DFT code's match a calculation with all the electrons."}, "notes": ["A Bader charge is not an oxidation state: in a salt it's usually smaller, and in an alloy it also counts how the atoms share the space.", "Our own script averages the atoms' charges, and gives any maximum of the density on a bond between two like atoms of a non-metal or metalloid to those atoms.", "The values leave out spin–orbit coupling.", "The remaining notes are on the crystal's structure and ground state.", "The gap in r²SCAN is typically 20 to 30% too narrow, by our tests.", "With spin–orbit coupling a gap in r²SCAN is usually too narrow, so it needn't be nearer the real one than the gap without."], "caution": "The crystal's structure or ground state is in some doubt; see the notes after the results.", "values": {"mean_charges_e": {"Pb": 1.49, "Se": 2.0, "O": -1.16}, "mean_basin_volumes_Å3": {"Pb": 21.8, "Se": 14.8, "O": 14.5}}, "structure": {"cell": {"a": 9.21, "b": 8.089, "c": 8.873, "beta": 103.71}, "sites": [["Pb", "4e", 0.0011, 0.1633, 0.1756], ["Pb", "4e", 0.3981, 0.6843, 0.7727], ["Se", "4e", 0.203, 0.5071, 0.0502], ["Se", "4e", 0.3217, 0.1006, 0.9417], ["O", "4e", 0.1304, 0.6761, 0.1244], ["O", "4e", 0.1329, 0.1283, 0.8739], ["O", "4e", 0.1551, 0.5561, 0.8564], ["O", "4e", 0.3269, 0.6104, 0.4572], ["O", "4e", 0.352, 0.156, 0.13], ["O", "4e", 0.3866, 0.5544, 0.1018]], "relaxed_in": "r²SCAN", "starting_structure": "a measured one from the Crystallography Open Database"}, "ground_state": {"method": "r²SCAN", "program": "our DFT code", "energy_above_hull_meV_per_atom": 0, "magnetic_order": "none"}, "notes_on_the_results": {"notes": ["The remaining notes are on the crystal's structure and ground state.", "The ground state's band edges weren't searched for again with spin–orbit coupling, so its gap with that may be too wide."]}, "run_times": {"this_property": ["Our DFT code, r²SCAN single point with Bader charges (40 atoms, 72 k-points): 36 s on 16 vCPUs (AMD EPYC)."]}}